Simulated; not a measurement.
{"material": "amorphous Hf₆₀Ti₄₀ oxide", "nominal_atomic_percent": {"Hf": 20.0, "O": 66.67, "Ti": 13.33}, "how_its_cells_were_made": "The learned potential PET-MAD-S 1.6 cooled 6 melts of about 100 atoms (starting temperature 4100 to 4400 K) at 89 to 97 K/ps, with its pressure corrected to DFT's, to 45% of their starting temperature, and then to 300 K in a few ps. VASP, in r²SCAN+rVV10 without spin, then relaxed each glass's atoms and volume at 0 K. Springs kept the hot anions from pairing. So fast a quench leaves more disorder than a real glass has, and the composition may really crystallise or unmix.", "cell": "Number 4 of 6. One cell's values scatter about the glass's.", "atoms_in_the_cell": {"Hf": 20, "O": 66, "Ti": 13}, "structure": {"method": "A learned potential's quench, last relaxed in r²SCAN+rVV10 by our DFT code.", "cubic_cell_side_angstrom": 10.527, "positions_angstrom": {"Hf": [[5.1, 2.99, 5.01], [9.99, 8.34, 3.5], [2.15, 3.26, 4.01], [5.46, 9.3, 2.16], [2.6, 8.14, 8.16], [2.94, 0.94, 6.44], [7.49, 0.4, 0.12], [1.43, 3.26, 10.47], [9.02, 5.17, 8.61], [6.24, 7.76, 8.27], [6.15, 2.54, 8.49], [7.47, 0.2, 5.36], [0.65, 6.3, 5.77], [2.43, 8.83, 4.52], [8.89, 7.99, 0.43], [4.17, 3.28, 1.04], [0.54, 0.07, 9.57], [3.93, 0.04, 9.77], [6.95, 2.58, 2.41], [3.64, 4.41, 7.57]], "O": [[2.34, 3.01, 8.4], [0.17, 1.49, 8.2], [8.47, 1.6, 1.37], [7.52, 6.21, 7.47], [3.34, 1.85, 10.41], [9.02, 10.07, 4.13], [7.31, 4.76, 1.92], [7.38, 4.13, 9.13], [6.21, 2.97, 0.47], [0.37, 4.47, 4.69], [5.79, 4.14, 6.69], [0.86, 9.79, 3.42], [4.91, 5.2, 1.19], [10.12, 6.53, 7.57], [2.11, 7.56, 6.31], [1.12, 7.27, 3.97], [4.48, 8.81, 8.5], [8.14, 1.67, 9.13], [5.26, 6.95, 6.65], [1.36, 10.22, 5.75], [5.66, 5.13, 4.17], [9.37, 3.57, 7.03], [4.79, 3.91, 9.19], [3.5, 1.72, 4.6], [3.3, 7.01, 1.63], [4.99, 3.04, 2.88], [4.52, 2.01, 7.11], [8.78, 3.12, 3.25], [0.11, 4.11, 9.17], [6.94, 7.25, 4.8], [2.77, 4.72, 0.1], [9.22, 1.68, 5.43], [5.81, 0.7, 9.42], [6.15, 0.64, 1.74], [8.47, 6.1, 10.33], [2.04, 10.05, 0.24], [0.43, 1.55, 0.45], [8.6, 7.29, 2.44], [2.51, 10.41, 8.27], [8.17, 5.03, 4.98], [2.39, 2.94, 2.0], [1.58, 4.93, 6.99], [6.12, 9.67, 4.13], [1.36, 2.25, 5.93], [0.25, 8.19, 1.39], [7.2, 9.0, 0.84], [5.93, 7.25, 2.4], [4.08, 7.49, 4.32], [8.19, 8.3, 8.79], [3.44, 6.23, 8.44], [3.88, 9.67, 5.78], [9.02, 10.24, 6.92], [0.55, 1.91, 3.51], [7.11, 1.63, 6.87], [4.42, 9.18, 0.51], [0.46, 8.83, 8.38], [9.35, 9.96, 10.36], [3.45, 4.05, 5.55], [6.69, 1.82, 4.34], [9.74, 7.87, 5.54], [5.74, 6.54, 9.85], [6.58, 9.24, 6.65], [2.33, 7.6, 10.1], [3.31, 9.33, 2.73], [2.85, 5.08, 3.38], [0.01, 3.93, 1.3]], "Ti": [[5.4, 8.47, 5.4], [6.64, 4.97, 0.15], [6.6, 5.72, 5.97], [2.2, 8.55, 1.28], [9.48, 8.43, 7.42], [3.77, 6.25, 10.41], [9.28, 3.61, 4.92], [7.17, 6.24, 3.19], [0.82, 3.33, 7.44], [8.93, 1.57, 7.49], [0.12, 0.56, 4.69], [4.22, 6.07, 3.07], [10.08, 2.39, 1.93]]}}, "density": {"method": "The volume that VASP's r²SCAN+rVV10 gave after the learned potential's quench.", "known_error": "It was 4% from the measured density (root mean square) in 45 oxide glasses and dense films.", "g_per_cm3": 7.47}, "thermal_conductivity": {"method": "Calculated by the harmonic theory of Allen and Feldman, in r²SCAN+rVV10 without spin, by our plane-wave PAW DFT code. That relaxed the cell's atoms again at its volume, to 0.003 eV/Å, and found its force constants by perturbation theory, at 500 eV and Γ. They were interpolated to 4×4×4 wavevectors, with the long-ranged forces of the Born charges. A mode's diffusivity sums its couplings to the others by the heat flux, and we gave that sum's delta function a Gaussian's standard deviation of 1.2 meV, which is four spacings of the lower half of the modes. The modes have Bose–Einstein statistics, and the structure is frozen at every temperature. Anharmonicity, the long free paths of sound waves, any electrons' heat and a film's interfaces are left out.", "known_error": "It usually reads low, and it failed its check on films. For about 55 bulk oxide glasses at room temperature, it gave a median 0.8 of the measured value, and 0.65 to 1.1 for eight in ten. About a quarter of those were measured as diffusivities, which we multiplied by our own heat capacities. For 19 oxide and nitride films the median was 0.8 too, but that range was 0.5 to 1.6, and it predicted the changes between one laboratory's films no better than assuming none. In–Zn and In–Ga–Zn oxides read 0.45 to 0.75, and no oxide of Hf or Zr could be checked. Other temperatures are nearly unchecked, and the cold values can be much lower still, as Si₃N₄'s was at 100 K.", "at_300_k_w_per_m_k": 0.879, "along_x_y_and_z_at_300_k_w_per_m_k": [0.908, 0.84, 0.889], "by_temperature_w_per_m_k": {"100 K": 0.389, "150 K": 0.568, "200 K": 0.706, "250 K": 0.806, "300 K": 0.879, "400 K": 0.97, "500 K": 1.02, "600 K": 1.05}}, "dielectric_response": {"method": "Perturbation theory in r²SCAN+rVV10 by our DFT code, on a shifted 2×2×2 mesh, with the ions' part from the harmonic modes at Γ. One soft mode can dominate that part in a cell.", "known_error": "These weren't themselves checked against measurements. In 356 oxide cells both constants were a median 2% above those of a method in VASP, whose static constant erred by about 25% against measured oxides. That one was 1.6 to 1.8 times too high for five of nine films with much La or Zr, and only 0.4 to 0.6 of the four highest measured constants, those of Nb₂O₅, SrTa₂O₆, LaLuO₃ and a bismuth borate.", "electronic_dielectric_constant": 4.9, "static_dielectric_constant": 25.2, "mean_born_charges_e": {"Hf": 5.23, "O": -2.57, "Ti": 5.03}}, "run_times": ["r²SCAN+rVV10 relaxation, perturbation theory with a field and Allen–Feldman sums in our DFT code (99 atoms): 652 s on 16 vCPUs (AMD EPYC)."]}